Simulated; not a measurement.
{"formula": "BaAu2SnS4", "space_group": "C222_1", "property": "point defect", "of": {"defect": "Ba vacancy"}, "method": {"name": "HSE06 supercell at one k-point, with the atoms held where r²SCAN+rVV10 left them after a search in PBEsol, and corrected for its size", "program": "VASP 6.6.1, with our DFT code for the band gap and the permittivities, and pydefect 0.10.1 for the correction", "known_error": "This sort of defect wasn't checked systematically, but donors' levels deeper than 0.1 eV were 0.3 eV from measured ones on average, and anion vacancies' 0.5 eV."}, "notes": ["Charges from +2 to −2 were calculated, in a supercell of 48 atoms whose images lie 11.0 Å apart. There, at one mean-value k-point, away from Γ, VASP relaxed 30 defect structures with PBEsol, and then, with r²SCAN+rVV10, the best at each charge that the defect held. A relaxation stops, often at its first step in the second functional, once it is predicted to gain under 4 meV more in the first or 8 meV in the second, and that gain is counted. One that runs out of steps may have up to 50 meV left. The size correction (after Kumagai and Oba) uses a static permittivity of 9.9 to 13.0 by axis.", "A shallow level's depth isn't the hybrid's own, since the model takes its mass and permittivity from the study in r²SCAN."], "caution": "Some of these results are doubtful; see the notes after them.", "values": {"host_band_gap_eV": 1.48, "stable_charges": [0, -1, -2], "transition_levels": [{"charges": "0/-1", "above_valence_band_eV": 0.05, "below_conduction_band_eV": 1.43, "kind": "shallow acceptor"}, {"charges": "-1/-2", "above_valence_band_eV": 0.2, "below_conduction_band_eV": 1.28, "kind": "shallow acceptor"}]}, "structure": {"cell": {"a": 6.709, "b": 10.991, "c": 10.955}, "sites": [["Ba", "4b", 0, 0.2201, 0.25], ["Au", "8c", 0.003, 0.0932, 0.5971], ["Sn", "4a", 0.499, 0, 0], ["S", "8c", 0.2152, 0.3222, 0.0055], ["S", "8c", 0.2137, 0.4885, 0.3202]], "relaxed_in": "r²SCAN+rVV10", "starting_structure": "a calculated one from the Open Quantum Materials Database"}, "ground_state": {"method": "r²SCAN+rVV10", "program": "our DFT code", "energy_above_hull_meV_per_atom": 0, "magnetic_order": "none"}, "notes_on_the_results": {"notes": ["VASP then ran HSE06 on two of the defect's structures and on the perfect cell, with the atoms held. Those are the states that were stable in r²SCAN or might become so, and the hybrid hasn't tested any other charge. The valence-band top is the perfect cell's highest level, moved by r²SCAN's step from its k-point to the true top, and the gap of 1.5 eV is HSE06's by our DFT code. These values leave out spin–orbit coupling, which narrows the ground state's gap by 0.08 eV.", "As the Fermi level rises through the gap, the defect's charge goes from 0 to −1, then −2. (0/−1) is shallow: no deeper state of its hole was found, and a hydrogen-like model with a calculated band mass of 0.49 free-electron masses binds it by roughly 0.05 eV. (−1/−2) is shallow: no deeper state of its hole was found, and a hydrogen-like model with a calculated band mass of 0.49 free-electron masses binds it by roughly 0.2 eV. No positive state was found to be stable in the gap.", "Counting from the valence-band top, the study from r²SCAN+rVV10's energies, in the same gap, has (0/−1) shallow, about 0.05 eV from the valence-band top by a hydrogen-like model; (−1/−2) shallow, about 0.2 eV from the valence-band top by a hydrogen-like model.", "At a charge of −2, its 8 nearest S (at first 3.24 to 3.42 Å away) move about 0.05 Å outwards, and its 2 nearest Au (at first 3.83 Å away) move by under 0.05 Å on average.", "In HSE06 some of the charge is in a band at a charge of −1, so that state is left out.", "At a charge of +2 and 0 at least one starting structure didn't settle, or rearranged the whole cell, and is left out. At a charge of 0 or above, the vacancy's holes can bond the anions around it in many ways. So further starting structures brought those anions together, or moved one towards the empty site. The most promising new structures, if any, were also relaxed in r²SCAN+rVV10, and count where it finds them clearly lower. A still lower one isn't ruled out.", "These further numbers aren't settled. A state at a charge of −1 isn't counted, since some of the charge is in a band. If it is counted, then by HSE06's own states, at −1 and −2, (−1/−2) lies 0.19 eV above the valence-band top. The energy of so spread a hole depends on the cell. At its one k-point, the perfect crystal's highest filled level lies 0.30 eV below the valence-band top, and the hole gains up to 0.11 eV by exchange with itself.", "The remaining notes are on the crystal's structure and ground state.", "At its size, the gap in r²SCAN+rVV10 is typically 20 to 40% too narrow, by our tests, and can be under half the real one."]}, "run_times": {"this_property": ["Our DFT code, r²SCAN single point, 2 runs (16 atoms): 16 s (32 k-points) and 35 s (108 k-points) on 4 vCPUs (AMD EPYC).", "Our DFT code, r²SCAN single point with band energies (16 atoms, 32 k-points, bands at 54 k-points): 18 s on 16 vCPUs (AMD EPYC).", "Our DFT code, r²SCAN single point with band energies, 2 runs (16 atoms): 30 s (63 k-points, bands at 4 k-points) and 47 s (32 k-points, bands at 8 k-points) on 4 vCPUs.", "Our DFT code, HSE06 single point with band energies (16 atoms, 63 k-points, bands at 1 k-point): 1.9 min on 32 vCPUs (AMD EPYC).", "Our DFT code, r²SCAN DFPT Γ-point phonons, permittivity and Born charges with their ground state (16 atoms, 75 k-points, further k-points of its own for the field's response): 2.8 min on 16 vCPUs (AMD EPYC).", "pydefect, finite-size charge corrections, 19 runs: 2 to 4 s each on 4 vCPUs (Intel Xeon), summing to 51 s.", "Its runs, timed or not, include those on the perfect crystal, and the semilocal search for the defect's structures."]}}